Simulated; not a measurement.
{"material": "Co(0001) on Li₃PO₄(110) (lithiophosphate structure)", "family": "metal films on oxides and halides", "design": {"metal": "Co(0001)", "substrate": "Li3PO4(110)"}, "interface": "Co(0001) on Li₃PO₄(110) (lithiophosphate structure)", "metal_structure": "hcp", "model": "A clean film on a clean face, at 0 K. It is strained to a common cell with at least six of its atoms to a layer, and never to a smaller one or a multiple of that, even where the two lattices match, so it usually meets the face at many different sites. The work of adhesion is the work to part them, or twice the metal's surface energy if that is less. The contact angle follows from it by the Young–Dupré equation.", "method": "r²SCAN+rVV10 with PAW at 450 eV, in the DFT code. The learned potential PET-MAD searched for the face's reconstruction and the film's placing, and DFT relaxed the lowest that it found, with the ceramic's lower half held and the film's outer layers rigid. There is no dipole correction. Each material's crystal and surface energy, and an insulator's band edges, were calculated once beforehand, and aren't among this design's timed runs.", "check_against_measurements": {"summary": "The work of adhesion was compared with published wetting, mostly read at second hand (Harding 1970, Ogino 1973, Li 1992, Gladkikh 2015, and others). Nearly all is of liquid drops, whose works were divided by 0.78, the median ratio of the liquids' measured tensions to the calculated surface energies. On 46 pairs, changes were 0.73 J/m² off, against 0.84 for predicting none, but changes of substrate alone were no better than predicting none, and Fe, Co and Ni on silica came out about 1 J/m² too low. So the least change is supported only for a change of metal. A single contact angle, fitted to all pairs, does better, at 0.60. Pairs that reacted in the laboratory were left out, though some are allowed here, such as Ti on MgO. The angle was not scored, and the height and the barrier are unchecked. Three pairs that were found later, on Y₂O₃ and BaTiO₃, were missed by 0.4 to 0.6 J/m², and leave those figures nearly as they are. Only 16 of the listed crystals were compared, so the rest are unchecked, as are films of Sb, Bi and compounds.", "properties": {"work of adhesion": {"bar": "missed, with an error in a change of 0.73 J/m² where at most 0.45 was allowed, and 73% of signs right where 80% were needed", "least_change_taken_as_resolved": "0.8 J/m²"}}, "failed": {"a work of adhesion's change between two substrates": "an error in a change of 0.68 J/m², against a bar of 0.45 and 0.60 for predicting no change"}}, "known_limit": "The work to part is the strained film's, while the metal's surface energy is the unstrained one. The contact angle, the cap on the work of adhesion and any interface energy therefore mix the two, and may be biased where the strain changes the film's area by over 5%, as it does in this cell. The size of that bias wasn't calculated.", "warnings": ["The pair was screened for reactions by a potential with no spin, which can miss this metal's."], "work_of_adhesion_J_per_m2": 0.65, "work_to_part_J_per_m2": 0.65, "work_to_part_before_sides_relax_J_per_m2": 0.91, "work_to_part_by_PET_MAD_J_per_m2": 0.49, "contact_angle_degrees": 138, "metal_surface_energy_J_per_m2": 2.55, "ceramic_surface_energy_mean_of_both_faces_J_per_m2": 0.68, "first_layer_above_highest_ceramic_atom_angstrom": 2.49, "first_layer_to_nearest_ceramic_atom": {"Co–Li": {"least_angstrom": 2.69, "mean_angstrom": 3.19}, "Co–O": {"least_angstrom": 1.96, "mean_angstrom": 3.35}, "Co–P": {"least_angstrom": 3.16, "mean_angstrom": 4.31}}, "in_the_top_angstrom_of_a_cell_of_the_bare_face": "3 Li and 3 O", "area_angstrom2": 38.4, "film_principal_strains": [-0.0233, -0.0655], "angle_as_laid_between_film_shortest_in_plane_bond_and_face_shortest_repeat_degrees": 0.0, "k_mesh": [5, 3, 1], "electron_barrier_with_HSE06_edges_eV": 4.89, "ceramic_HSE06_gap_on_its_mesh_eV": 8.09, "barrier_range_over_the_middle_atoms_eV": 0.21, "barrier_definition": "The bulk's HSE06 conduction edge, lined up on the electrostatic potential at the slab's middle atoms, less the slab's r²SCAN+rVV10 Fermi level. The range is the span of those atoms' line-ups. That span is between single sites of a thin, relaxed slab, and isn't the mean's error. In 173 test designs the innermost atoms alone moved the mean by at most about 0.25 eV.", "bulk_HSE06_and_r2SCAN_edges_seconds_on_16_CPUs": 37, "crystals": ["Li₃PO₄ is indexed in Pmn21, with a = 6.056 Å, b = 5.193 Å, c = 4.814 Å, as DFT relaxed it. It started from the Crystallography Open Database's entry 9012500, which PET-MAD relaxed first."], "structure_relaxed_by_PET_MAD": {"cell_angstrom": [[0.0, 4.814, 0.0], [-7.978, 0.0, 0.0], [0.0, 0.0, 30.139]], "elements": ["Li", "O", "Li", "O", "Li", "O", "P", "O", "O", "P", "O", "Li", "O", "Li", "O", "Li", "Li", "O", "Li", "O", "Li", "O", "P", "O", "O", "P", "O", "Li", "O", "Li", "O", "Li", "Li", "O", "Li", "O", "Li", "O", "P", "O", "O", "P", "O", "Li", "O", "Li", "O", "Li", "Co", "Co", "Co", "Co", "Co", "Co", "Co", "Co", "Co", "Co", "Co", "Co", "Co", "Co", "Co", "Co", "Co", "Co", "Co", "Co", "Co", "Co", "Co", "Co", "Co", "Co", "Co", "Co", "Co", "Co", "Co", "Co"], "positions_angstrom": [[-0.429, 2.362, 5.5], [-0.697, 0.496, 5.542], [-6.888, 4.764, 5.764], [-6.638, 2.904, 5.896], [-3.347, 2.373, 6.387], [-3.081, 0.528, 6.429], [-1.663, 4.804, 6.629], [-1.699, 3.248, 6.589], [-6.134, 0.833, 7.226], [-6.155, 2.376, 7.259], [-4.726, 2.889, 7.559], [-4.468, 0.008, 7.633], [-1.143, 0.432, 8.03], [-1.027, 2.416, 8.252], [-7.118, 2.849, 8.376], [-7.283, 0.006, 8.583], [-3.927, 2.405, 9.32], [-4.097, 0.448, 9.508], [-2.206, 4.809, 9.596], [-2.061, 2.87, 9.834], [-6.733, 2.399, 10.225], [-6.485, 0.468, 10.342], [-5.052, 4.768, 10.616], [-5.071, 3.226, 10.638], [-1.559, 0.816, 11.185], [-1.574, 2.356, 11.21], [-0.142, 2.868, 11.488], [-7.876, 4.796, 11.578], [-4.566, 0.462, 11.999], [-4.409, 2.403, 12.232], [-2.524, 2.847, 12.326], [-2.695, 4.811, 12.528], [-7.312, 2.402, 13.247], [-7.47, 0.429, 13.393], [-5.577, 0.0, 13.573], [-5.48, 2.851, 13.856], [-2.096, 2.411, 14.191], [-1.876, 0.472, 14.278], [-0.434, 4.791, 14.536], [-0.441, 3.247, 14.61], [-4.854, 0.828, 15.215], [-4.871, 2.369, 15.192], [-3.478, 2.935, 15.387], [-3.167, 4.789, 15.655], [-7.886, 0.542, 15.86], [-7.788, 2.41, 16.197], [-5.832, 2.882, 16.339], [-6.159, 4.817, 16.355], [-5.584, 7.589, 18.257], [-5.559, 5.194, 18.752], [-3.584, 6.38, 18.695], [-1.587, 7.592, 18.7], [-3.59, 3.985, 18.698], [-1.582, 5.182, 18.687], [-7.567, 6.386, 18.752], [-7.571, 3.972, 18.732], [-6.187, 6.398, 20.631], [-6.187, 3.96, 20.616], [-4.197, 5.178, 20.654], [-2.208, 6.382, 20.634], [-4.214, 7.585, 20.612], [-2.21, 3.975, 20.634], [-8.183, 5.176, 20.667], [-8.191, 7.586, 20.649], [-5.554, 7.584, 22.635], [-5.554, 5.177, 22.635], [-3.559, 6.38, 22.635], [-1.564, 7.584, 22.635], [-3.559, 3.973, 22.635], [-1.564, 5.177, 22.635], [-7.548, 6.38, 22.635], [-7.548, 3.973, 22.635], [-6.218, 6.38, 24.639], [-6.218, 3.973, 24.639], [-4.224, 5.177, 24.639], [-2.229, 6.38, 24.639], [-4.224, 7.584, 24.639], [-2.229, 3.973, 24.639], [-8.213, 5.177, 24.639], [-8.213, 7.584, 24.639]]}, "structure_relaxed_by_DFT": {"cell_angstrom": [[0.0, 4.814, 0.0], [-7.978, 0.0, 0.0], [0.0, 0.0, 30.139]], "elements": ["Li", "O", "Li", "O", "Li", "O", "P", "O", "O", "P", "O", "Li", "O", "Li", "O", "Li", "Li", "O", "Li", "O", "Li", "O", "P", "O", "O", "P", "O", "Li", "O", "Li", "O", "Li", "Li", "O", "Li", "O", "Li", "O", "P", "O", "O", "P", "O", "Li", "O", "Li", "O", "Li", "Co", "Co", "Co", "Co", "Co", "Co", "Co", "Co", "Co", "Co", "Co", "Co", "Co", "Co", "Co", "Co", "Co", "Co", "Co", "Co", "Co", "Co", "Co", "Co", "Co", "Co", "Co", "Co", "Co", "Co", "Co", "Co"], "positions_angstrom": [[-0.429, 2.362, 5.5], [-0.697, 0.496, 5.542], [-6.888, 4.764, 5.764], [-6.638, 2.904, 5.896], [-3.347, 2.373, 6.387], [-3.081, 0.528, 6.429], [-1.663, 4.804, 6.629], [-1.699, 3.248, 6.589], [-6.134, 0.833, 7.226], [-6.155, 2.376, 7.259], [-4.726, 2.889, 7.559], [-4.468, 0.008, 7.633], [-1.143, 0.432, 8.03], [-1.027, 2.416, 8.252], [-7.118, 2.849, 8.376], [-7.283, 0.006, 8.583], [-3.927, 2.405, 9.32], [-4.097, 0.448, 9.508], [-2.206, 4.809, 9.596], [-2.061, 2.87, 9.834], [-6.733, 2.399, 10.225], [-6.485, 0.468, 10.342], [-5.052, 4.768, 10.616], [-5.071, 3.226, 10.638], [-1.558, 0.814, 11.185], [-1.573, 2.356, 11.206], [-0.141, 2.871, 11.481], [-7.877, 4.798, 11.576], [-4.56, 0.467, 11.993], [-4.398, 2.397, 12.199], [-2.523, 2.851, 12.32], [-2.699, 4.808, 12.518], [-7.322, 2.405, 13.221], [-7.476, 0.442, 13.396], [-5.595, 0.005, 13.531], [-5.484, 2.858, 13.759], [-2.104, 2.415, 14.168], [-1.883, 0.483, 14.261], [-0.446, 4.796, 14.531], [-0.454, 3.251, 14.587], [-4.874, 0.844, 15.153], [-4.893, 2.386, 15.103], [-3.504, 2.953, 15.328], [-3.2, 4.804, 15.568], [-7.91, 0.538, 15.868], [-7.812, 2.404, 16.145], [-5.871, 2.904, 16.23], [-6.163, 4.85, 16.294], [-5.576, 7.58, 18.164], [-5.551, 5.18, 18.896], [-3.603, 6.392, 18.861], [-1.572, 7.58, 18.855], [-3.607, 3.951, 18.872], [-1.571, 5.173, 18.836], [-7.519, 6.381, 18.904], [-7.522, 3.961, 18.894], [-6.138, 6.405, 20.849], [-6.138, 3.946, 20.843], [-4.158, 5.175, 20.948], [-2.169, 6.372, 20.854], [-4.167, 7.58, 20.847], [-2.17, 3.978, 20.854], [-8.142, 5.174, 20.889], [-8.16, 7.582, 20.903], [-5.572, 7.582, 22.982], [-5.572, 5.175, 22.982], [-3.578, 6.378, 22.982], [-1.583, 7.582, 22.982], [-3.578, 3.971, 22.982], [-1.583, 5.175, 22.982], [-7.566, 6.378, 22.982], [-7.566, 3.971, 22.982], [-6.237, 6.378, 24.985], [-6.237, 3.971, 24.985], [-4.242, 5.175, 24.985], [-2.248, 6.378, 24.985], [-4.242, 7.582, 24.985], [-2.248, 3.971, 24.985], [-8.231, 5.175, 24.985], [-8.231, 7.582, 24.985]]}, "run_times": ["search of a film's placings with PET-MAD (80 atoms): 62 s on 16 vCPUs (AMD EPYC).", "r²SCAN+rVV10 relaxation of a slab, 5 runs (32 to 80 atoms): 22 to 677 s each on 16 vCPUs (AMD EPYC).", "r²SCAN+rVV10 levels of a slab (80 atoms): 144 s on 16 vCPUs (Intel Xeon)."]}